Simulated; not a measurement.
{"formula": "CaZr0.75Rh0.25O3", "space_group": "Pnma", "property": "random alloy", "of": {"alloy": "CaZr1-xRhxO3", "x": 0.25}, "method": {"name": "r²SCAN on a special quasirandom cell of 80 atoms, at 0 K and without the entropy of mixing; the gap is HSE06's without spin–orbit coupling, from that cell's highest filled level to its lowest empty one", "program": "The DFT code, and icet 4.0 for the arrangement", "known_error": "In our one test on a magnet of a 4d or 5d metal HSE06's gap was about 2 eV wider than the measured one, and in 44 magnetic insulators of 3d metals it missed by 0.7 eV on average."}, "notes": ["The gap is that of one small arrangement, whose outermost levels may lie on a few atoms, so it can differ in a larger cell.", "In our tests two codes' mixing energies differed by up to 1.3 meV per atom, which here would be 0.03 eV in the interaction parameter.", "Without a U, r²SCAN's gap in a compound with moments on an open d shell can be several times too narrow, or missing.", "HSE06 can hold up the moments of an open d shell, and open a false gap in a compound that is really a metal, or make a real gap far too wide.", "r²SCAN can choose the wrong magnetic order for an end member, or give one to a crystal that really has none.", "Spin–orbit coupling is left out, though it is strong on Rh, and can change or remove the moments, and with them the order and any gap.", "The cell holds only 4 Rh atoms, so it is a rough stand-in for a random alloy.", "The distances are means over each shared site's 6 nearest atoms."], "values": {"band_gap_eV": 1.28, "mixing_energy_meV_per_atom": 13.7, "interaction_parameter_eV_per_shared_site": 0.366, "formation_energy_eV_per_atom": -3.156, "net_spin_moment_μB_per_atom": 0.05, "mean_sizes_of_spin_moments_in_atomic_spheres_μB": {"Rh": 0.53}, "density_g_per_cm3": 4.84, "volume_Å3_per_atom": 12.49, "volume_above_vegards_law_percent": 0.1, "mean_nearest_neighbour_distances_Å": {"Zr–O": 2.09, "Rh–O": 2.02}}, "structure": {"cell": {"a": 5.721, "b": 7.905, "c": 5.524}, "sites": [["Ca", "4c", 0.0533, 0.25, 0.4859], [{"Zr": 0.75, "Rh": 0.25}, "4a", 0, 0, 0], ["O", "4c", 0.4622, 0.25, 0.6037], ["O", "8d", 0.201, 0.5544, 0.6996]], "relaxed_in": "r²SCAN", "starting_structure": "one between the relaxed CaZrO3 and CaRhO3, both begun in the structure of CaZrO3, which is a measured one from the Crystallography Open Database"}, "ground_state": {"method": "r²SCAN", "program": "dft", "energy_above_hull_meV_per_atom": 20}, "notes_on_the_results": {"notes": ["Among measured and predicted phases the hull is of CaZrO3 (Pnma) and CaRhO3 (Cmcm), and lies 6 meV per atom below the end members in this structure, from which the mixing energy is taken.", "The cell's spins were started in the ferromagnetic order that was found for CaRhO3. No other start was tried, so a lower state may exist, and a real alloy's spins may be disordered. The mixing energy is taken from each end member's own lowest state, which for CaZrO3 has no moments.", "The structure is the supercell's average, in CaZrO3's symmetry, and the atoms lie up to 0.15 Å from its sites. A learned potential took the relaxation's first steps, and DFT finished it.", "The formation energy is relative to fcc Ca, ω-Zr (lower in r²SCAN than its usual form), fcc Rh and O₂ molecules."]}, "run_times": {"this_property": ["r²SCAN single point, 2 runs (20 atoms): 8 s (36 k-points, spin-polarised) and 18 s (150 k-points) on 4 vCPUs.", "r²SCAN relaxation (20 atoms, 36 k-points, 4 steps): 6 s on 16 vCPUs (AMD EPYC).", "r²SCAN single point with band energies, 2 runs (20 atoms, 36 k-points): 19 s (bands at 15 k-points) and 78 s (bands at 72 k-points) on 4 vCPUs.", "The learned potential PET-MAD, first guess at the structure, which DFT may not use (20 atoms): 14 s on 4 vCPUs (AMD EPYC).", "r²SCAN single point, 7 runs (20 atoms): from 18 s (90 k-points, light settings) to 40 s (96 k-points, spin-polarised, light settings) on 4 vCPUs (Intel Xeon), summing to 3.6 min.", "r²SCAN single point, 21 runs (spin-polarised): from 11 s (20 atoms, 90 k-points, light settings) to 28 min (80 atoms, 5×5×5 k-mesh) on 16 vCPUs, summing to 40 min.", "r²SCAN relaxation, 5 runs (spin-polarised): from 33 s (20 atoms, 180 k-points, 6 steps) to 14 min (80 atoms, 60 k-points, 6 steps) on 16 vCPUs (Intel Xeon), summing to 19 min.", "r²SCAN single point with band energies, 4 runs (spin-polarised): from 35 s (20 atoms, 448 k-points, bands at 37 k-points) to 40 min (80 atoms, 5×5×5 k-mesh, bands at 119 k-points) on 16 vCPUs (Intel Xeon), summing to 63 min.", "The learned potential PET-OMat, relaxations of the shaken end members, with the choice of their supercell (80 atoms): 37 s on 4 vCPUs (AMD EPYC).", "icet and the learned potential PET-OMat, search for a special quasirandom structure, and its relaxation to start DFT from (80 atoms): 35 s on 4 vCPUs (AMD EPYC).", "r²SCAN relaxation, unconverged (80 atoms, 60 k-points, spin-polarised, 7 steps): 26 min on 16 vCPUs (Intel Xeon).", "HSE06 single point with band energies (80 atoms, 8 k-points, bands at 3 k-points, spin-polarised): 14 min on 32 vCPUs (Intel Xeon).", "Together these used 47 vCPU-hours.", "Its runs, timed or not, include those on its pure end members."]}}